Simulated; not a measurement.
{"formula": "Tl3Y3HfTe8", "space_group": "R-3m", "property": "electric field gradients and quadrupole couplings", "method": {"name": "r²SCAN+rVV10", "program": "dft", "known_error": "In our tests on 74 crystals, 83 quadrupole couplings of various elements lay typically 10% from the measured ones, and within 25% four times in five, though small ones can be far off."}, "notes": ["The gradients are for atoms at rest. Vzz is the tensor's principal value of largest size. A coupling is the size of eQVzz/h, for the isotope's tabulated quadrupole moment Q (Stone, IAEA, INDC(NDS)-0833, 2021). A site's number counts its element's sites in the structure's order.", "Spin–orbit coupling is left out, which can move the gradients at and beside Tl, Hf and Te. In our tests it moved some heavy elements' by next to nothing, and Bi's in Bi₂Se₃ by over half.", "We haven't compared a gradient at Tl with measurement, so the known error doesn't cover it.", "The remaining notes are on the crystal's structure and ground state.", "The ground state's two gaps alone don't show whether spin–orbit coupling has inverted the bands.", "With spin–orbit coupling a gap in r²SCAN+rVV10 is usually too narrow, unless the bands are inverted, so it needn't be nearer the real one than the gap without."], "caution": "The crystal's structure or ground state is in some doubt; see the notes after the results.", "values": {"sites": {"Tl": {"Vzz_1e21_V_per_m2": -4.71, "asymmetry": 0.34}, "Y": {"Vzz_1e21_V_per_m2": -1.07, "asymmetry": 0.36}, "Hf": {"Vzz_1e21_V_per_m2": -4.29, "asymmetry": 0.0, "Vzz_axis": "along c", "isotope": "177Hf", "quadrupole_coupling_size_MHz": 349, "highest_NQR_line_MHz": 74.9}, "Te1": {"Vzz_1e21_V_per_m2": 5.24, "asymmetry": 0.0}, "Te2": {"Vzz_1e21_V_per_m2": -3.54, "asymmetry": 0.23}}}, "structure": {"cell": {"a": 8.647, "c": 24.462}, "sites": [["Tl", "9d", 0.5, 0, 0.5], ["Y", "9e", 0.5, 0, 0], ["Hf", "3a", 0, 0, 0], ["Te", "6c", 0, 0, 0.261], ["Te", "18h", 0.1591, 0.8409, 0.0698]], "relaxed_in": "r²SCAN+rVV10", "starting_structure": "a calculated one from the Alexandria database"}, "ground_state": {"method": "r²SCAN+rVV10", "program": "dft", "energy_above_hull_meV_per_atom": 26, "magnetic_order": "none"}, "notes_on_the_results": {"notes": ["The remaining notes are on the crystal's structure and ground state.", "In r²SCAN+rVV10, a gap as narrow as this crystal's is often half the real one, or less."]}, "run_times": {"this_property": ["r²SCAN+rVV10 single point with electric field gradients (15 atoms, 108 k-points): 16 s on 16 vCPUs (Intel Xeon)."]}}